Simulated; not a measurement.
{"material": "amorphous SiO₂/largely crystalline HfO₂ with an oxide layer of 75% Ta and 25% V", "family": "dipole layers between amorphous silica and largely crystalline hafnia", "design": {"dopant": "Ta", "codopant": "V", "share": 25}, "added_cations_1e14_per_cm2": {"Ta": 5.44, "V": 1.81}, "method": "Learned potentials made this structure. NEP89 quenched the two films, and PET-MAD relaxed them, and then, with every mass set to 25 u, melted the middle of the stack at 5000 K, held it at 3200 K for 4.5 ps, cooled it to 1400 K in 9 ps and then to 100 K, and relaxed it. r²SCAN at 500 eV (PAW, Γ point, dipole correction) then relaxed it for up to 12 steps, towards 0.12 eV/Å. Atoms tagged 0 stayed where the potentials put them, and those tagged 2 moved as one body. The undoped stacks' and crystalline oxides' values were calculated beforehand in the DFT code, with the same PAW files. A threshold shift is the vacuum step of a blank, which is the same stack with a layer of HfO₂, less this stack's.", "check_against_measurements": "This method missed its check: for six elements, differences between mean shifts were 0.32 V off, where 0.25 was allowed and predicting no change gives 0.44. That supports a large change's direction, and not its size. The other quantities are unchecked. No measured shift was compared for V.", "limits": "There is no silicon channel, gate metal or fixed charge, and the layer was put at the interface by hand. The potentials have no explicit long-range electrostatics. PET-MAD's energies favour large dipoles more than r²SCAN's do, so it probably exaggerates differences between layers. The slab's free faces can set its gap. The melt's height is fixed by an assumed volume for each oxide, which the added thickness mostly repeats.", "note": "This is one small glass. Its step scatters from glass to glass by 0.6 to 1.2 V, depending on the layer, so only the mean of many is a prediction. A state's shares are as the DFT code divides it among the atoms, and another division would give other shares.", "zero_of_the_shifts": "The blank only adds HfO₂ to HfO₂, which should shift nothing, yet its vacuum step lies 0.26 ± 0.05 V from that of the stack with no layer, for an unknown cause. So the zero of these shifts is unsure by about that much, and those from the blank were mostly more negative than the measured ones. This layer's mean shift is negative from the blank and positive from the stack with no layer, so the calculation doesn't show which way it moves a threshold.", "threshold_shift_of_all_cells_V": {"mean": -0.199, "standard_error": 0.051, "cells": 126, "mean_from_the_stack_with_no_layer": 0.058}, "r2SCAN": {"vacuum_step_hafnia_less_silica_eV": -2.638, "slab_gap_eV": 0.24, "highest_filled_state_shares": {"O": 0.92, "Si": 0.06, "Hf": 0.0, "Ta": 0.01, "V": 0.01}, "lowest_empty_state_shares": {"O": 0.27, "Si": 0.0, "Hf": 0.01, "Ta": 0.07, "V": 0.64}, "threshold_shift_V": 1.05, "largest_force_left_eV_per_angstrom": 0.101, "dopants": {"Ta": {"effective_coordination_number": 4.88, "oxygen_bond_angstrom": 1.935, "share_of_its_oxygens_on_Si": 0.15, "share_of_its_oxygens_on_Hf": 0.69}, "V": {"effective_coordination_number": 3.78, "oxygen_bond_angstrom": 1.705, "share_of_its_oxygens_on_Si": 0.25, "share_of_its_oxygens_on_Hf": 0.25}}, "Si_O_Si_bridges": 43, "oxygens_on_one_Si": 10, "O_O_bonds": 0}, "structure_from_the_learned_potentials": {"cell_angstrom": [10.5, 10.5, 30.0], "elements": "O Si O O Si O O O O O O O Si Si O O Si Si O O Si O O O O O O Si Si O Si Si O Si Si Si O Si O O O Si Si O O O O O Si Si O O Si Si O O O O O O Si O O O O Si O O O O Si O O O O Hf O O Hf O O O O O O O Hf O O O O O O Hf O O O O Hf O O O Hf Hf O O Hf Hf O O O O O O O O Hf O Hf O Hf Hf O Hf O Hf O Hf O Hf Hf O Hf O O Hf O Hf Hf O O Hf O Hf O Ta O O Ta Ta O Ta V O O O Ta O O O O O O O O O O O V O O Ta", "tags": "1110101000100111000001001001111110110001010111110001001000010100101100101222221122111122212121221122121111222111111212221222212121112121222112111111111111111111111111111111", "positions_angstrom": [[2.792, 5.03, 10.85], [1.567, 7.728, 11.881], [10.373, 1.594, 10.816], [10.174, 3.996, 5.398], [4.762, 2.169, 11.374], [6.128, 1.006, 5.876], [5.808, 1.266, 10.494], [4.032, 7.667, 8.499], [0.287, 7.834, 7.714], [8.171, 8.088, 8.063], [3.543, 1.481, 12.042], [9.475, 1.37, 5.789], [5.433, 10.312, 6.77], [3.179, 3.92, 9.677], [9.695, 8.637, 10.058], [8.752, 10.388, 11.859], [9.619, 8.668, 8.463], [2.504, 10.096, 7.032], [2.319, 4.42, 5.776], [2.261, 8.677, 6.229], [0.765, 8.012, 6.169], [6.884, 7.023, 10.105], [1.303, 0.606, 6.659], [10.314, 9.224, 5.558], [8.295, 7.833, 12.176], [5.412, 8.695, 6.452], [7.575, 3.194, 5.7], [1.917, 4.893, 12.245], [4.394, 8.55, 12.343], [4.546, 3.325, 10.231], [7.026, 6.921, 11.709], [8.803, 1.348, 11.139], [10.161, 4.11, 9.985], [4.936, 7.294, 7.195], [9.776, 0.29, 15.967], [0.639, 2.983, 10.642], [6.409, 2.52, 8.002], [6.594, 1.3, 9.063], [6.242, 6.45, 7.642], [1.932, 2.867, 9.676], [8.523, 5.543, 8.622], [9.378, 8.911, 11.624], [10.264, 0.127, 6.443], [8.106, 1.301, 9.665], [0.994, 3.576, 12.104], [2.938, 7.918, 12.727], [3.69, 4.842, 16.253], [5.633, 7.477, 12.34], [9.132, 2.937, 6.106], [0.816, 5.0, 6.03], [6.099, 10.469, 8.253], [1.976, 7.907, 10.31], [6.217, 2.586, 6.377], [9.75, 4.507, 8.495], [1.026, 6.246, 12.248], [9.269, 3.171, 7.71], [0.504, 5.069, 7.628], [4.152, 6.164, 6.318], [0.719, 6.55, 5.466], [4.22, 9.087, 10.789], [3.755, 4.588, 6.549], [3.178, 2.382, 15.34], [2.544, 9.824, 8.624], [3.454, 4.271, 8.113], [0.338, 8.709, 12.328], [7.463, 6.754, 8.635], [5.612, 3.066, 12.587], [6.176, 4.018, 17.053], [3.888, 0.28, 6.629], [4.923, 3.544, 6.05], [3.223, 8.642, 9.555], [9.679, 10.195, 7.906], [4.051, 9.302, 18.797], [2.764, 2.386, 22.582], [0.038, 2.378, 22.777], [4.168, 7.628, 23.072], [2.796, 0.629, 24.533], [8.048, 0.63, 24.534], [0.109, 3.985, 18.285], [7.704, 3.272, 14.993], [0.032, 5.874, 22.781], [8.042, 4.129, 24.548], [9.5, 9.298, 19.324], [9.866, 7.71, 17.482], [3.869, 4.166, 20.965], [6.785, 2.166, 18.701], [9.415, 4.125, 23.073], [2.792, 4.126, 24.543], [0.357, 0.623, 24.592], [1.819, 6.829, 18.508], [2.755, 5.872, 22.585], [2.958, 10.11, 16.276], [8.005, 5.872, 22.587], [8.129, 5.834, 20.5], [8.014, 2.388, 22.587], [0.038, 9.373, 22.773], [9.624, 2.378, 19.02], [3.909, 7.636, 20.941], [1.506, 2.377, 24.165], [8.044, 7.626, 24.538], [1.469, 9.237, 18.919], [5.603, 7.632, 24.602], [5.736, 7.867, 18.075], [0.132, 0.564, 19.299], [3.984, 7.456, 16.978], [9.048, 4.052, 20.999], [4.168, 4.129, 23.072], [6.756, 2.38, 24.169], [5.284, 9.377, 22.78], [6.147, 1.01, 14.829], [1.512, 0.673, 20.715], [4.504, 5.733, 18.944], [9.197, 7.582, 20.979], [1.579, 4.226, 19.835], [6.723, 0.613, 20.699], [0.353, 7.626, 24.597], [1.798, 1.423, 16.466], [5.608, 0.629, 24.595], [9.42, 7.624, 23.069], [5.601, 4.129, 24.601], [7.788, 9.322, 20.423], [4.174, 0.631, 23.068], [2.792, 7.625, 24.54], [6.752, 5.878, 24.172], [5.289, 2.381, 22.78], [8.013, 2.323, 20.404], [5.281, 5.88, 22.786], [5.356, 0.619, 19.137], [2.762, 9.376, 22.584], [2.875, 5.926, 20.367], [2.817, 9.362, 20.504], [1.65, 1.907, 18.481], [1.504, 9.373, 24.165], [4.002, 0.603, 20.793], [8.014, 9.376, 22.585], [2.64, 2.483, 20.368], [0.35, 4.124, 24.599], [9.425, 0.625, 23.067], [6.754, 9.377, 24.167], [9.213, 0.689, 20.893], [9.837, 5.844, 19.256], [1.5, 5.873, 24.169], [6.717, 4.354, 20.055], [6.852, 2.02, 16.434], [6.951, 6.516, 17.238], [0.117, 7.638, 19.456], [1.366, 7.546, 20.856], [5.176, 0.937, 17.092], [5.37, 4.082, 18.773], [4.939, 10.232, 15.397], [9.503, 9.319, 15.282], [2.491, 8.367, 17.296], [10.063, 7.754, 15.859], [6.668, 9.585, 18.712], [9.131, 6.43, 15.3], [4.219, 2.574, 19.016], [7.172, 3.816, 13.133], [9.008, 4.372, 17.155], [0.297, 1.245, 15.15], [1.334, 7.766, 15.854], [0.28, 0.083, 17.256], [2.594, 4.749, 13.738], [6.711, 5.356, 14.44], [5.886, 8.944, 16.251], [8.434, 0.905, 16.556], [8.251, 2.539, 12.149], [1.248, 3.662, 16.551], [7.366, 5.344, 12.015], [2.651, 4.038, 15.377], [6.87, 7.412, 19.93], [4.657, 9.524, 13.637], [7.653, 5.239, 16.044]]}, "structure_after_r2SCAN": {"cell_angstrom": [10.5, 10.5, 30.0], "elements": "O Si O O Si O O O O O O O Si Si O O Si Si O O Si O O O O O O Si Si O Si Si O Si Si Si O Si O O O Si Si O O O O O Si Si O O Si Si O O O O O O Si O O O O Si O O O O Si O O O O Hf O O Hf O O O O O O O Hf O O O O O O Hf O O O O Hf O O O Hf Hf O O Hf Hf O O O O O O O O Hf O Hf O Hf Hf O Hf O Hf O Hf O Hf Hf O Hf O O Hf O Hf Hf O O Hf O Hf O Ta O O Ta Ta O Ta V O O O Ta O O O O O O O O O O O V O O Ta", "tags": "1110101000100111000001001001111110110001010111110001001000010100101100101222221122111122212121221122121111222111111212221222212121112121222112111111111111111111111111111111", "positions_angstrom": [[2.806, 5.06, 10.73], [1.625, 7.711, 11.85], [10.46, 1.538, 10.731], [10.174, 3.996, 5.398], [4.779, 2.158, 11.381], [6.128, 1.006, 5.876], [5.853, 1.278, 10.507], [4.032, 7.667, 8.499], [0.287, 7.834, 7.714], [8.171, 8.088, 8.063], [3.594, 1.503, 12.108], [9.475, 1.37, 5.789], [5.433, 10.312, 6.77], [3.211, 3.888, 9.642], [9.725, 8.594, 10.058], [8.827, 10.359, 11.825], [9.619, 8.668, 8.463], [2.504, 10.096, 7.032], [2.319, 4.42, 5.776], [2.261, 8.677, 6.229], [0.765, 8.012, 6.169], [6.874, 7.149, 10.059], [1.303, 0.606, 6.659], [10.314, 9.224, 5.558], [8.304, 7.81, 12.175], [5.412, 8.695, 6.452], [7.575, 3.194, 5.7], [2.014, 4.883, 12.142], [4.472, 8.477, 12.179], [4.566, 3.315, 10.235], [7.06, 6.904, 11.626], [8.892, 1.261, 10.997], [10.195, 4.083, 9.976], [4.936, 7.294, 7.195], [10.181, 0.16, 15.404], [0.691, 2.954, 10.608], [6.409, 2.52, 8.002], [6.594, 1.3, 9.063], [6.242, 6.45, 7.642], [1.983, 2.825, 9.656], [8.523, 5.543, 8.622], [9.411, 8.864, 11.612], [10.264, 0.127, 6.443], [8.137, 1.2, 9.574], [1.077, 3.57, 12.068], [3.01, 7.95, 12.665], [4.087, 4.671, 16.068], [5.626, 7.321, 12.261], [9.132, 2.937, 6.106], [0.816, 5.0, 6.03], [6.099, 10.469, 8.253], [1.988, 7.889, 10.283], [6.217, 2.586, 6.377], [9.75, 4.507, 8.495], [1.117, 6.227, 12.267], [9.269, 3.171, 7.71], [0.504, 5.069, 7.628], [4.152, 6.164, 6.318], [0.719, 6.55, 5.466], [4.274, 9.06, 10.679], [3.755, 4.588, 6.549], [3.657, 2.303, 14.925], [2.544, 9.824, 8.624], [3.454, 4.271, 8.113], [0.37, 8.642, 12.326], [7.463, 6.754, 8.635], [5.69, 3.097, 12.526], [6.636, 3.97, 16.645], [3.888, 0.28, 6.629], [4.923, 3.544, 6.05], [3.216, 8.632, 9.509], [9.679, 10.195, 7.906], [4.554, 9.188, 18.244], [3.29, 2.256, 21.963], [0.565, 2.248, 22.158], [4.695, 7.498, 22.453], [3.323, 0.499, 23.914], [8.574, 0.5, 23.914], [0.554, 3.833, 17.776], [8.097, 3.296, 14.601], [0.558, 5.744, 22.162], [8.568, 3.999, 23.929], [9.989, 9.157, 18.728], [10.399, 7.571, 16.899], [4.42, 4.064, 20.308], [7.275, 2.034, 18.178], [9.941, 3.995, 22.453], [3.318, 3.996, 23.924], [0.884, 0.493, 23.973], [2.34, 6.705, 17.929], [3.282, 5.742, 21.966], [3.413, 10.014, 15.79], [8.532, 5.742, 21.968], [8.625, 5.715, 19.878], [8.541, 2.258, 21.968], [0.565, 9.243, 22.154], [10.101, 2.2, 18.446], [4.419, 7.518, 20.345], [2.032, 2.247, 23.546], [8.571, 7.496, 23.919], [1.958, 9.108, 18.302], [6.13, 7.502, 23.983], [6.192, 7.768, 17.55], [0.623, 0.416, 18.701], [4.47, 7.37, 16.358], [9.586, 3.931, 20.368], [4.694, 3.999, 22.453], [7.283, 2.25, 23.55], [5.811, 9.247, 22.161], [6.652, 0.954, 14.36], [2.015, 0.527, 20.116], [5.039, 5.739, 18.418], [9.726, 7.445, 20.376], [2.082, 4.095, 19.275], [7.23, 0.488, 20.174], [0.88, 7.496, 23.978], [2.211, 1.263, 15.844], [6.134, 0.499, 23.976], [9.946, 7.494, 22.45], [6.127, 3.999, 23.982], [8.291, 9.194, 19.843], [4.7, 0.501, 22.449], [3.319, 7.496, 23.92], [7.278, 5.748, 23.553], [5.816, 2.251, 22.16], [8.516, 2.196, 19.817], [5.808, 5.75, 22.167], [5.859, 0.498, 18.621], [3.289, 9.246, 21.965], [3.367, 5.838, 19.751], [3.306, 9.235, 19.892], [2.12, 1.764, 17.886], [2.031, 9.243, 23.545], [4.501, 0.475, 20.234], [8.541, 9.246, 21.966], [3.114, 2.347, 19.748], [0.877, 3.994, 23.979], [9.951, 0.495, 22.448], [7.281, 9.248, 23.547], [9.722, 0.544, 20.299], [10.366, 5.724, 18.676], [2.027, 5.743, 23.55], [7.21, 4.225, 19.531], [7.327, 1.973, 15.97], [7.523, 6.452, 16.861], [0.618, 7.518, 18.859], [1.881, 7.454, 20.266], [5.634, 0.883, 16.611], [5.782, 4.011, 18.321], [5.432, 10.201, 14.98], [9.832, 9.172, 14.797], [2.953, 8.231, 16.671], [10.523, 7.63, 15.265], [7.156, 9.469, 18.175], [9.616, 6.263, 14.776], [4.697, 2.426, 18.465], [7.319, 3.808, 12.826], [9.433, 4.207, 16.716], [0.705, 1.07, 14.544], [1.791, 7.657, 15.233], [0.709, -0.058, 16.669], [2.919, 4.779, 13.51], [7.008, 5.38, 14.155], [6.389, 8.868, 15.766], [8.89, 0.834, 16.036], [8.34, 2.509, 11.908], [1.62, 3.523, 16.019], [7.455, 5.319, 11.705], [3.102, 3.936, 15.052], [7.365, 7.317, 19.438], [4.914, 9.545, 13.302], [8.125, 5.183, 15.618]]}, "run_times": ["melt and quench of 2 cells with the learned potential PET-MAD, 64 runs (172 atoms): 2,149 to 5,078 s each on 4 vCPUs (AMD EPYC, Intel Xeon).", "r²SCAN relaxation, 128 runs (172 atoms): 144 to 738 s each on 16 vCPUs (AMD EPYC, Intel Xeon).", "HSE06 single point, 4 runs (172 atoms): 580 to 1,245 s each on 16 vCPUs (AMD EPYC, Intel Xeon)."]}